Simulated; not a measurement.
{"fragment": "Al(C2H5)3", "formula": "AlC6H15", "covered_by": "CO*, 8 in the cell, or 7.4 a nm²", "face": "RuAl(100)", "about": "Part of a network of reactions for the thermal atomic layer deposition of RuAl on itself. The slab was cut from the crystal at rev-vdW-DF2's lattice (a = 2.993 Å), and is 8.8 Å thick, with its lowest 57% of atoms held and Al outermost. In rev-vdW-DF2 it had the lowest surface energy of 8 endings of 5 low-index faces that aren't polar, each in its smallest cell, at chemical potentials midway between those of the film's equilibria with its two neighbouring solids. In rev-vdW-DF2's tests of this slab with Cl, CO and an adatom, a finer k-mesh than the energies' moved an energy of adsorption by up to 0.02 eV (0.9%), a wider cell (where the site was the same) by 0.02 eV (0.9%), and more held layers by 0.02 eV (1.2%), where the percentages are of those energies' mean size.", "method": "Plane-wave PAW DFT in our DFT code. rev-vdW-DF2 made the structures and vibrations, from starts that learned potentials proposed, and r²SCAN+rVV10, optB88-vdW and RPBE are single points on those structures. optB88-vdW is close kin to rev-vdW-DF2, so their agreement shows little. RPBE has no dispersion, so it binds large fragments too weakly, to the slab and to each other. A star marks what is adsorbed. Energies are electronic, with no zero-point energy unless they say so. PET-MAD ran with D3 dispersion. The slab is Al48Ru36, with its lowest 48 atoms held, in a cell of 1.07 nm² by 27.5 Å, with a dipole correction. Its k-mesh is 2×2 shifted for structures and 3×3 for energies, which are extrapolated from a Gaussian smearing of 0.2 eV. Each energy had a search for lower electronic states. rev-vdW-DF2's also tested for a magnet, and the other methods have spin only where it found one. In a bond or a structure the slab's atoms are marked (s) and the layer's (l), and z is from the slab's highest atom under the layer alone. Atoms count as bonded within 1.22 times the sum of their covalent radii plus 0.1 Å, and hollows of different stacking aren't told apart. Wavenumbers are with the slab held still, so by the reduced mass the stretch of a bond to one of its atoms is too low, by up to about half where that atom is much the lighter. The layer is held still too, so the stretch of a heavy atom's bond to one of its light atoms can be several times too low. The layer's copies are spectators, and whatever the equation names is added to them. Every structure has that same count, which stay whole on the slab but are arranged anew, and its energy is taken against the layer alone, as its own search arranged it, which needn't be the lowest way. What is added can squeeze the spectators into the rest of a small cell, which can cost more than on a wide face at this coverage. Only a metal atom that is added, bare or in a complex, may bond to spectators, and not if one of its ligands is their like. Any other bond to one counts as another species, and so as another step. Whether such a layer would form, or last at a process's temperature, isn't tested here.", "the_layer_alone_in_rev-vdW-DF2": {"copies_by_their_bonds": {"C to 1 Al": 8}}, "known_errors": ["Against 9 binding energies of H, O and small molecules on Ru, Rh and Ir, derived from measurements, the mean absolute error was 0.33 eV (29% of the mean size) in rev-vdW-DF2, 0.49 (43%) in r²SCAN+rVV10, 0.33 (29%) in optB88-vdW and 0.29 (25%) in RPBE. In rev-vdW-DF2, all of them were too strong. RPBE's error is mostly that of NH₃ and two alkanes, which it binds too weakly or not at all. In rev-vdW-DF2, 7 differences between them of over 0.2 eV (0.61 on average) were 25% off, and 100% had the right sign. So rev-vdW-DF2 missed our pass mark (0.2 eV and 25%, with differences under 50% off and 85% right in sign). Trends between faces are barely tested. No measured case had a halogen, a precursor or a large ligand, or was on Mo or a compound.", "In all 26 whole reactions that were checked against tabulated enthalpies (of metal halides, carbonyls and RuO₄), all four methods put the way from the gaseous precursor to the film too far uphill, by a mean 1.6 to 1.9 eV a molecule (47% to 57% of the mean size). Their spread doesn't show this error, and how it's shared among the steps is unknown.", "That check is of clean faces. Among spectators only two values were checked, water's binding among O on Ru and CO's barrier to burning among O on Rh (with 0.44 of a layer, against the measured 0.5), and the mean absolute error was 0.18 eV (20% of the mean size) in rev-vdW-DF2, 0.33 (37%) in r²SCAN+rVV10, 0.18 (21%) in optB88-vdW and 0.27 (30%) in RPBE. These are too few for a pass.", "A lower arrangement may exist. A fragment that is no step's reactant has seldom had such a start.", "Of 161 random states and tops on covered faces, a search twice as long from another seed found one lower by over 0.1 eV for 29 (18%), by 1.12 eV at most, and only a higher one for 25. It found one for 1 of the 2 that had none.", "In 14 random cases with no spin in the narrower cells, VASP's r²SCAN+rVV10 gave the saddles' heights over their two ends within 0.008 eV of this program's on average (1.0% of their mean size), and 0.04 eV at worst."], "search": "The learned potential PET-MAD relaxed 56 starts, and then 120 changes to the lowest. The starts brought the free molecule down onto the layer or into a hole in it, or took its poses from the clean face, so a lower form may lie behind a barrier. Some were set aside, as two spectators came within bonding distance (23 starts). Another learned potential relaxed the lowest again. DFT relaxed 6 of the proposed structures.", "reaction": "Al(C2H5)3(g) → Al(C2H5)3*", "its_energy_eV": {"covered": {"rev-vdW-DF2": -1.19, "r²SCAN+rVV10": -1.43, "optB88-vdW": -1.37, "RPBE": 1.12, "range": "2.55 eV, 200% of their mean size (0.24 eV without RPBE)", "signs": "differ, but only by RPBE's"}, "clean": {"rev-vdW-DF2": -1.69, "r²SCAN+rVV10": -1.89, "optB88-vdW": -1.69, "RPBE": -0.3}}, "rise_from_the_clean_face_eV": {"rev-vdW-DF2": 0.49, "r²SCAN+rVV10": 0.46, "optB88-vdW": 0.32, "RPBE": 1.42, "range": "1.10 eV, 164% of their mean size (0.17 eV without RPBE)", "signs": "agree"}, "entrance": "PET-MAD pressed the molecule through the layer onto the slab and lifted it off in several ways, and DFT relaxed only the highest point of the lowest one or two, with the height of its centre held and springs that keep its bonds from stretching far, which can raise it. A point whose layer then moved by over 0.8 Å is passed over, so the easiest way in may be lower. It lay 4.7 Å from the slab, and at -0.28 eV against the free molecule in rev-vdW-DF2. So no clear barrier over the gas was seen, but the potential may hide one further in. The layer moved by up to 0.3 Å in that relaxation, so a point further in may lie higher.", "in_rev-vdW-DF2": {"bonded": "no bond to the slab; Al to a spectator's O", "bonded_on_the_clean_face": "Al to 4 Al and 1 Ru; C to 1 Al (×2)", "bonds_to_the_slab_Å": "none, and the nearest contact is 2.14 Å", "own_bonds_Å": {"Al1–C2": 2.0, "C2–C5": 1.54, "Al1–C9": 1.98, "C9–C12": 1.54, "Al1–C16": 2.04, "C16–C19": 1.53}, "bader_charge_e": 0.01, "bader_charges_e": {"Al1": 2.33, "C2": -0.6, "C5": 0.03, "C9": -0.64, "C12": 0.04, "C16": -0.63, "C19": 0.03}, "work_function_eV": {"the_layer_alone": 4.66, "with_it": 4.82}, "wavenumbers_cm-1": "46 77 81 90 94 96 111 126 132 163 175 192 202 213 221 265 307 348 488 531 575 604 623 700 791 865 879 899 925 935 978 989 993 1069 1146 1181 1202 1207 1216 1339 1359 1363 1367 1397 1414 1438 1442 1445 1446 1451 1459 2688 2748 2817 2894 2924 2924 2926 2930 2967 2968 2978 2986 2991 3015 3015", "to_the_nearest_spectators_Å": ["Al1–O(l) 1.93", "H15–O(l) 2.47", "H3–C(l) 2.48"], "structure_Å": "Al1 0.00 0.00 3.02; C2 0.67 -1.88 3.06; H3 1.75 -1.90 2.87; H4 0.22 -2.49 2.23; C5 0.36 -2.58 4.40; H6 0.86 -2.05 5.22; H7 -0.72 -2.58 4.62; H8 0.69 -3.63 4.43; C9 0.23 1.09 4.65; H10 -0.47 0.67 5.39; H11 -0.13 2.12 4.48; C12 1.65 1.13 5.26; H13 2.04 0.12 5.45; H14 1.68 1.67 6.22; H15 2.36 1.62 4.59; C16 -1.97 -0.08 2.48; H17 -2.14 0.75 1.75; H18 -2.07 -1.07 1.97; C19 -3.01 0.04 3.60; H20 -2.94 -0.81 4.29; H21 -4.05 0.07 3.23; H22 -2.84 0.95 4.18; O(l) 1.05 0.73 1.58; O(l) 4.12 2.35 3.02; C(l) 2.72 -4.01 2.01"}, "notes": ["Al(C2H5)3* is bound differently on the clean face (Al to 4 Al and 1 Ru; C to 1 Al (×2)), so the two faces' values are of unlike states."], "run_times": ["a search for a fragment's layers with the learned potential PET-MAD (132 atoms): 3,800 s on 16 vCPUs (AMD EPYC).", "anneals by molecular dynamics, and relaxations with a learned potential, and not DFT (100 atoms): 120 s on one shared H100.", "relaxations with a learned potential, and not DFT, 2 runs (100 to 122 atoms): 1 to 2 s each on one shared H100.", "rev-vdW-DF2 relaxation of a slab in our DFT code, 11 runs (100 to 122 atoms): 58 to 976 s each on 16 vCPUs (AMD EPYC, Intel Xeon).", "rev-vdW-DF2 single point on a slab in our DFT code, with a search for lower electronic states, 7 runs (100 to 122 atoms): 36 to 708 s each on 16 vCPUs (AMD EPYC, Intel Xeon).", "a search for a fragment's poses with the learned potential PET-MAD (106 atoms): 1,202 s on 16 vCPUs (AMD EPYC).", "a search for a fragment's poses among spectators with the learned potential PET-MAD (122 atoms): 1,437 s on 16 vCPUs (AMD EPYC).", "r²SCAN+rVV10 single point on a slab in our DFT code, with a search for lower electronic states, 4 runs (100 to 122 atoms): 172 to 495 s each on 16 vCPUs (AMD EPYC, Intel Xeon).", "optB88-vdW single point on a slab in our DFT code, with a search for lower electronic states, 4 runs (100 to 122 atoms): 51 to 120 s each on 16 vCPUs (AMD EPYC, Intel Xeon).", "RPBE single point on a slab in our DFT code, with a search for lower electronic states, 4 runs (100 to 122 atoms): 31 to 106 s each on 16 vCPUs (AMD EPYC, Intel Xeon).", "rev-vdW-DF2 force constants of an adsorbate by finite differences in our DFT code, 4 runs (122 atoms): 412 to 1,304 s each on 16 vCPUs (AMD EPYC, Intel Xeon).", "rev-vdW-DF2 relaxation with a molecule's height held in our DFT code, with the learned potential PET-MAD choosing the steps, 2 runs (122 atoms): 58 to 105 s each on 16 vCPUs (AMD EPYC)."]}